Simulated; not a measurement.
{"formula": "TmNbO4", "space_group": "C2/c", "property": "Seebeck coefficient against doping and temperature", "of": {"carriers": "electrons"}, "method": {"name": "Boltzmann equation at a constant relaxation time, on r²SCAN's bands with spin–orbit coupling", "program": "VASP 6.6.1 and BoltzTraP2 26.3.1", "known_error": "In our only tests with gaps over 1 eV in r²SCAN, on three oxides and TiCoSb, whose gaps reach 2.2 eV, it fell short of all 14 measured coefficients, typically by a third."}, "notes": ["The bands are VASP's, with its own PAW files, since our DFT code can't give spin–orbit coupling with the PAW files that we made to hold 4f in the core. So their gap without the coupling can differ from the ground state's.", "BoltzTraP2 interpolated the bands from 328 k-points that symmetry leaves distinct, and misses further points near the edges by about 2 meV.", "Each mass is that of one parabolic band with as many electrons and the same conductivity or Seebeck coefficient.", "The values without an axis are for grains of all orientations side by side. In so low a symmetry the axes are the conductivity's principal ones, which are found anew at each doping and temperature.", "While one sign of carrier conducts, the coefficient depends on how the relaxation time changes with energy, and not on its length. The second set of values has scattering in proportion to the density of states, which in doped crystals missed measurements by more, nearly always falling short, and sometimes had the wrong sign.", "Doping only moves the Fermi level in the static crystal's bands, which is crude at 10²¹ per cm³. Phonon drag and polarons are left out, and whether the crystal can be so doped or so heated isn't calculated.", "The remaining notes are on the crystal's structure and ground state.", "Tm is calculated as trivalent, with its 4f electrons held in the core, so their moment and levels are left out. Its PAW file is pslibrary's, regenerated with an added f projector that was set by agreement with VASP.", "Tm's empty 4f level may really lie below the conduction band, and narrow the gap.", "The gap in r²SCAN is usually too narrow, unless a real 4f level lies inside it."], "caution": "Some of these results are doubtful; see the notes after them.", "structure": {"cell": {"a": 7.015, "b": 10.822, "c": 5.054, "beta": 132.14}, "sites": [["Tm", "4e", 0, 0.1281, 0.25], ["Nb", "4e", 0, 0.6097, 0.25], ["O", "8f", 0.1649, 0.2879, 0.663], ["O", "8f", 0.2499, 0.0322, 0.7934]], "relaxed_in": "r²SCAN", "starting_structure": "a calculated one from the Materials Project"}, "values": {"net_doping_per_cm3": [1e+18, 1e+19, 1e+20, 1e+21], "seebeck_coefficient_microvolt_per_K": {"300 K": [-664, -466, -274, -126], "600 K": [-775, -577, -380, -195], "900 K": [-823, -624, -427, -232]}, "seebeck_coefficient_with_scattering_by_density_of_states_microvolt_per_K": {"300 K": [-589, -391, -199, -57], "600 K": [-694, -495, -299, -122], "900 K": [-755, -557, -359, -170]}, "seebeck_coefficient_by_axis_microvolt_per_K": {"best conducting": {"300 K": [-659, -461, -270, -131], "600 K": [-777, -579, -383, -198], "900 K": [-824, -626, -428, -234]}, "second": {"300 K": [-675, -477, -285, -127], "600 K": [-778, -580, -383, -195], "900 K": [-821, -623, -425, -230]}, "third": {"300 K": [-652, -454, -261, -96], "600 K": [-751, -553, -356, -172], "900 K": [-820, -622, -424, -236]}}, "conductivity_over_relaxation_time_1e18_per_ohm_m_s": {"300 K": [0.013, 0.13, 1.3, 11], "600 K": [0.01, 0.1, 1.0, 9.4], "900 K": [0.008, 0.08, 0.79, 7.4]}, "conductivity_over_relaxation_time_by_axis_1e18_per_ohm_m_s": {"best conducting": {"300 K": [0.021, 0.21, 2.1, 17], "600 K": [0.016, 0.16, 1.6, 15], "900 K": [0.013, 0.13, 1.3, 12]}, "second": {"300 K": [0.014, 0.14, 1.4, 13], "600 K": [0.012, 0.12, 1.2, 11], "900 K": [0.0091, 0.091, 0.9, 8.4]}, "third": {"300 K": [0.0045, 0.045, 0.43, 3.4], "600 K": [0.0029, 0.029, 0.29, 2.4], "900 K": [0.0021, 0.021, 0.21, 1.9]}}, "fermi_level_above_the_conduction_band_bottom_eV": {"300 K": [-0.13, -0.08, -0.01, 0.08], "600 K": [-0.34, -0.22, -0.1, 0.04], "900 K": [-0.57, -0.39, -0.21, -0.02]}, "conductivity_mass_in_electron_masses": {"300 K": [2.1, 2.1, 2.2, 2.5], "600 K": [2.7, 2.7, 2.8, 3.0], "900 K": [3.5, 3.5, 3.5, 3.8]}, "seebeck_mass_in_electron_masses": {"300 K": [3.7, 3.8, 3.8, 4.8], "600 K": [4.4, 4.4, 4.5, 4.6], "900 K": [4.3, 4.3, 4.3, 4.2]}, "highest_power_factor_over_relaxation_time_1e10_W_per_m_K2_s": {"300 K": 18, "600 K": 36, "900 K": 40}, "doping_at_that_power_factor_per_cm3": {"300 K": 1e+21, "600 K": 1e+21, "900 K": 1e+21}, "seebeck_coefficient_at_that_power_factor_microvolt_per_K": {"300 K": -126, "600 K": -195, "900 K": -232}, "gap_of_these_bands_eV": 4.1}, "ground_state": {"method": "r²SCAN", "program": "our DFT code", "energy_above_hull_meV_per_atom": 0, "magnetic_order_without_4f_moments": "none"}, "notes_on_the_results": {"notes": ["The bands have a gap of 4.10 eV, against a gap of 4.11 eV without spin–orbit coupling. The 4f electrons of Tm are held in the core. That leaves out their moments, which would scatter the carriers, and their levels, which may lie in the gap and trap them.", "Within 0.3 eV of their bottom, the conduction bands have minima at a point near k = (0.1, 0, 0.4) (2 valleys), at the zone-boundary point k = (0, 1, 0) (one valley, 0.06 eV higher) and at the zone-boundary point k = (0, 1, 0) (one valley, 0.25 eV higher). Here k is in the reciprocal axes of the conventional cell. Valleys with a barrier of under 15 meV between them count as one.", "The highest power factor is sought among the dopings of 10¹⁷ to 10²¹ per cm³ that give the coefficient the carriers' own sign, and leave the Fermi level within 0.5 eV of the gap. At 300, 600 and 900 K it is still rising at one of those limits."]}, "run_times": {"this_property": ["VASP, r²SCAN single point, 2 runs (12 atoms): 88 s (32 k-points, light settings) and 4.8 min (144 k-points) on 4 vCPUs (AMD EPYC).", "VASP, r²SCAN single point with band energies (12 atoms, 75 k-points, bands at 183 k-points): 3.4 min on 16 vCPUs (AMD EPYC).", "VASP, r²SCAN+SOC single point with band energies, 3 runs (12 atoms, 75 k-points): from 22 min (bands at 26 k-points) to 61 min (bands at 254 k-points) on 16 vCPUs (AMD EPYC), summing to 2.1 h.", "BoltzTraP2, band interpolation and Boltzmann transport (12 atoms, 11 bands, 328 irreducible k-points): 10 s on 4 vCPUs (AMD EPYC).", "BoltzTraP2, band interpolation and search for valleys (12 atoms, 11 bands, 328 irreducible k-points): 5 s on 4 vCPUs (AMD EPYC).", "Together these used 35 vCPU-hours."]}}